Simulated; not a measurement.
{"formula": "CsCdAlF6", "space_group": "Imma", "property": "electric field gradients and quadrupole couplings", "method": {"name": "r²SCAN", "program": "dft", "known_error": "In our tests on 74 crystals, 83 quadrupole couplings of various elements lay typically 10% from the measured ones, and within 25% four times in five, though small ones can be far off."}, "notes": ["The gradients are for atoms at rest. Vzz is the tensor's principal value of largest size. A coupling is the size of eQVzz/h, for the isotope's tabulated quadrupole moment Q (Stone, IAEA, INDC(NDS)-0833, 2021). A site's number counts its element's sites in the structure's order.", "The remaining notes are on the crystal's structure and ground state.", "The gap of a halide in r²SCAN is typically 25 to 35% too narrow, by our tests."], "caution": "Some of these results are doubtful; see the notes after them.", "structure": {"cell": {"a": 7.248, "b": 7.657, "c": 10.259}, "sites": [["Cs", "4e", 0, 0.25, 0.6048], ["Cd", "4a", 0, 0, 0], ["Al", "4c", 0.25, 0.25, 0.25], ["F", "4e", 0, 0.25, 0.261], ["F", "4e", 0, 0.25, 0.8987], ["F", "16j", 0.2402, 0.0841, 0.1261]], "relaxed_in": "r²SCAN", "starting_structure": "a calculated one from the Alexandria database"}, "values": {"sites": {"Cs": {"Vzz_1e21_V_per_m2": -1.4, "asymmetry": 0.93, "isotope": "133Cs", "quadrupole_coupling_size_MHz": 0.116, "highest_NQR_line_MHz": 0.023}, "Cd": {"Vzz_1e21_V_per_m2": 6.9, "asymmetry": 0.89}, "Al": {"Vzz_1e21_V_per_m2": 1.48, "asymmetry": 0.05, "Vzz_axis": "towards a neighbouring F", "isotope": "27Al", "quadrupole_coupling_size_MHz": 5.24, "highest_NQR_line_MHz": 1.57}, "F1": {"Vzz_1e21_V_per_m2": 11.1, "asymmetry": 0.07}, "F2": {"Vzz_1e21_V_per_m2": 6.4, "asymmetry": 0.65}, "F3": {"Vzz_1e21_V_per_m2": 7.1, "asymmetry": 0.51}}}, "ground_state": {"method": "r²SCAN", "program": "dft", "energy_above_hull_meV_per_atom": 0, "magnetic_order": "none"}, "notes_on_the_results": {"notes": ["Among the atoms of Al, Vzz lies along 2 different directions.", "By Löwdin's projections, Al's p orbital along the axis of Vzz holds 0.37 electrons, and the two across it 0.38 each on average. These counts move charge from anions to cations, so they compare only between sites with like neighbours, and to about 0.03 electron. In our tests an imbalance of under 0.2 electron followed the gradient poorly.", "Where the asymmetry is near 1, Vzz's sign and axis say little."]}, "run_times": {"this_property": ["r²SCAN single point with electric field gradients (18 atoms, 5×5×5 k-mesh): 29 s on 4 vCPUs (Intel Xeon).", "r²SCAN single point (18 atoms, 5×5×5 k-mesh): 31 s on 4 vCPUs (Intel Xeon).", "Together these used 4.0 vCPU-minutes."]}}